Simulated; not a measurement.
{"formula": "Ca2AsPO7", "space_group": "Cm", "property": "Seebeck coefficient against doping and temperature", "of": {"carriers": "holes"}, "method": {"name": "Boltzmann equation at a constant relaxation time, on r²SCAN's bands with spin–orbit coupling", "program": "The DFT code and BoltzTraP2 26.3.1", "known_error": "In our only tests with gaps over 1 eV in r²SCAN, on three oxides and TiCoSb, whose gaps reach 2.2 eV, it fell short of all 14 measured coefficients, typically by a third."}, "notes": ["BoltzTraP2 interpolated the bands from 174 k-points that symmetry leaves distinct, and misses further points near the edges by about 1 meV.", "Each mass is that of one parabolic band with as many holes and the same conductivity or Seebeck coefficient.", "The values without an axis are for grains of all orientations side by side. In so low a symmetry the axes are the conductivity's principal ones, which are found anew at each doping and temperature.", "While one sign of carrier conducts, the coefficient depends on how the relaxation time changes with energy, and not on its length. The second set of values has scattering in proportion to the density of states, which in doped crystals missed measurements by more, nearly always falling short, and sometimes had the wrong sign.", "Doping only moves the Fermi level in the static crystal's bands, which is crude at 10²¹ per cm³. Phonon drag and polarons are left out, and whether the crystal can be so doped or so heated isn't calculated.", "The remaining notes are on the crystal's structure and ground state.", "The gap in r²SCAN is typically 20 to 30% too narrow, by our tests."], "caution": "Some of these results are doubtful; see the notes after them.", "structure": {"cell": {"a": 6.946, "b": 9.217, "c": 4.781, "beta": 100.84}, "sites": [["Ca", "4b", 0, 0.1928, 0], ["As", "2a", 0.2847, 0, 0.5874], ["P", "2a", 0.7253, 0, 0.4142], ["O", "2a", 0.148, 0, 0.2635], ["O", "2a", 0.5294, 0, 0.5433], ["O", "2a", 0.8857, 0, 0.6808], ["O", "4b", 0.2276, 0.363, 0.2344], ["O", "4b", 0.2668, 0.1523, 0.7683]], "relaxed_in": "r²SCAN", "starting_structure": "a calculated one from the Open Quantum Materials Database"}, "values": {"net_doping_per_cm3": [1e+18, 1e+19, 1e+20, 1e+21], "seebeck_coefficient_microvolt_per_K": {"300 K": [681, 483, 287, 111], "600 K": [760, 562, 364, 170], "900 K": [806, 608, 410, 214]}, "seebeck_coefficient_with_scattering_by_density_of_states_microvolt_per_K": {"300 K": [618, 420, 226, 49], "600 K": [707, 508, 311, 118], "900 K": [760, 562, 364, 169]}, "seebeck_coefficient_by_axis_microvolt_per_K": {"best conducting": {"300 K": [667, 469, 302, 131], "600 K": [773, 575, 377, 182], "900 K": [804, 606, 407, 208]}, "second": {"300 K": [695, 497, 272, 86], "600 K": [733, 535, 336, 138], "900 K": [774, 576, 377, 179]}, "third": {"300 K": [684, 486, 290, 108], "600 K": [794, 595, 398, 216], "900 K": [890, 692, 494, 308]}}, "conductivity_over_relaxation_time_1e18_per_ohm_m_s": {"300 K": [0.0058, 0.058, 0.56, 4.4], "600 K": [0.0033, 0.033, 0.32, 2.7], "900 K": [0.0021, 0.021, 0.21, 1.9]}, "conductivity_over_relaxation_time_by_axis_1e18_per_ohm_m_s": {"best conducting": {"300 K": [0.0079, 0.079, 0.77, 6.5], "600 K": [0.005, 0.05, 0.49, 4.4], "900 K": [0.0033, 0.033, 0.33, 3.0]}, "second": {"300 K": [0.0078, 0.078, 0.76, 5.4], "600 K": [0.0037, 0.037, 0.36, 2.9], "900 K": [0.0021, 0.021, 0.21, 1.8]}, "third": {"300 K": [0.0017, 0.017, 0.17, 1.3], "600 K": [0.0011, 0.011, 0.1, 0.9], "900 K": [0.00091, 0.0091, 0.091, 0.87]}}, "fermi_level_below_the_valence_band_top_eV": {"300 K": [-0.15, -0.09, -0.02, 0.06], "600 K": [-0.36, -0.24, -0.12, 0.01], "900 K": [-0.6, -0.42, -0.24, -0.05]}, "conductivity_mass_in_electron_masses": {"300 K": [4.8, 4.9, 5.0, 6.4], "600 K": [8.6, 8.7, 8.8, 10], "900 K": [13, 13, 13, 15]}, "seebeck_mass_in_electron_masses": {"300 K": [4.3, 4.3, 4.3, 4.1], "600 K": [3.9, 3.9, 3.9, 3.7], "900 K": [3.8, 3.8, 3.8, 3.6]}, "highest_power_factor_over_relaxation_time_1e10_W_per_m_K2_s": {"300 K": 6.5, "600 K": 8.0, "900 K": 8.6}, "doping_at_that_power_factor_per_cm3": {"300 K": 4e+20, "600 K": 8e+20, "900 K": 1e+21}, "seebeck_coefficient_at_that_power_factor_microvolt_per_K": {"300 K": 171, "600 K": 192, "900 K": 214}, "gap_of_these_bands_eV": 4.99}, "ground_state": {"method": "r²SCAN", "program": "dft", "energy_above_hull_meV_per_atom": 25, "magnetic_order": "none"}, "notes_on_the_results": {"notes": ["The bands have a gap of 4.99 eV, against a gap of 4.99 eV without spin–orbit coupling.", "Within 0.3 eV of their top, the valence bands have maxima at the zone-boundary point k = (0, 0, 0.5) (one valley) and at the zone-boundary point k = (0, 1, 0.5) (one valley, 0.28 eV lower). Here k is in the reciprocal axes of the conventional cell. Valleys with a barrier of under 15 meV between them count as one.", "The highest power factor is sought among the dopings of 10¹⁷ to 10²¹ per cm³ that give the coefficient the carriers' own sign, and leave the Fermi level within 0.5 eV of the gap. At 900 K it is still rising at one of those limits."]}, "run_times": {"this_property": ["r²SCAN+SOC single point with band energies, 3 runs (11 atoms, 75 k-points): from 14 s (bands at 34 k-points) to 25 s (bands at 91 k-points) on 16 vCPUs (AMD EPYC), summing to 60 s.", "BoltzTraP2, band interpolation and Boltzmann transport (11 atoms, 14 bands, 174 irreducible k-points): 12 s on 4 vCPUs (AMD EPYC).", "BoltzTraP2, band interpolation and search for valleys (11 atoms, 14 bands, 174 irreducible k-points): 5 s on 4 vCPUs (AMD EPYC).", "Together these used 17 vCPU-minutes."]}}